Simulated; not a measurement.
{"property": "capture of carriers at a defect's level", "host": "wurtzite AlN", "formula": "AlN", "space_group": "P6_3mc", "defect": "O on a site of N next to a vacancy of Al", "symbol": "O_N–v_Al", "level": "(-1/-2)", "series": ["Capture at the levels of O_N–v_Al in wurtzite AlN", "Capture at the (-1/-2) level of O_N in wurtzite AlN, alone and with a neighbouring defect", "Capture at the (-1/-2) level of v_Al in wurtzite AlN, alone and with a neighbouring defect"], "method": "Every value is calculated by DFT, and not measured, in our plane-wave PAW DFT code. Each is under its method's name: the screened hybrid HSE06; DD-r²SCAN, which is r²SCAN with a share of 1/ε∞ = 0.236 of unscreened exact exchange; the middle-range hybrid HISS; or plain r²SCAN, whose gap is too narrow. The cell has 160 sites, on r²SCAN's lattice, with one mean-value k-point and smooth cutoffs centred on 510 eV (HSE06 and HISS) and 540 eV (DD-r²SCAN and r²SCAN). Each charge's start came from a search of many sites, shapes and spins in r²SCAN and HSE06, on an earlier build. HSE06 relaxed those starts. To find two states that a downhill path joins, one charge's structure is then given the other charge and relaxed. Each method relaxed both states at those spins, and followed each along the line through the minima, with closed shells kept unpolarised. Lower electronic states were searched for at both minima's structures, and not at the other points. The points take a looser SCF tolerance than the default, which moved a test's energy by under 0.2 meV. Where the carrier leaves its orbital on the defect, the difference of the two curves is extended as a straight line. Levels have Kumagai and Oba's correction (Phys. Rev. B 89, 195205), and count from that method's own band edges. The ions beyond the cell are added, as a second vibration that a point charge displaces, to the relaxation energies, Huang–Rhys factors, light, barriers and cross-sections. Cross-sections follow Alkauskas, Yan and Van de Walle (Phys. Rev. B 90, 075202), on each method's anharmonic curves. All take HSE06's electron–phonon coupling with the bands within 26 meV of the edge, uncorrected for the cell's charge, and a point charge's Sommerfeld factor at HSE06's harmonic mean mass. That analysis is by our own code. There is no spin–orbit coupling, dispersion term, vibrational entropy or narrowing of the gap by vibrations.", "lab_check": {"result": "This kind missed most of the marks that were set before it was compared with measurements. Only its levels passed. The figures are HSE06's, mostly for Si, Ge and GaN, and no gate oxide or silicon nitride was checked.", "levels": "Passed in HSE06 and DD-r²SCAN, and missed in the other two. 55 of 57 were found, and missed by 0.13 eV on average (10% of the gap), and by up to 0.67. DD-r²SCAN's missed by 0.13, HISS's by 0.18 and r²SCAN's by 0.28. Differences within a host missed by 0.14 eV, which is 90% of their mean size, though those over 0.2 eV had the right sign in 93% of pairs. The only three in oxides (Ga₂O₃ and ZnO) were all about 0.4 eV too shallow (34 to 71% of their depth). HSE06's gaps of GaN and AlN are 8% too narrow, and the other hybrids' 5 to 16% too wide. Oxides' gaps may be further off.", "relaxation_energies": "Missed. 20 were too large by 0.17 eV on average (53% of the measured mean), as an offset and not a factor, and the other hybrids' were larger still. In GaN about 0.07 eV of that comes from how the measured ones are defined. Changes within a host were good to 28%, and those over 0.1 eV had the right sign in 96% of pairs. Ten phonon energies were 37% too low, largely as they leave out the ions beyond the cell.", "light": "Missed. All 16 energies were too low, by 0.45 eV on average (17%; DD-r²SCAN's missed by 12% and HISS's by 11%) and by up to 1.3 in ZnO, though changes over 0.2 eV within a host all had the right sign. Ten widths in GaN were within 11% on average, but their order was unreliable.", "cross_sections": "Missed badly. 30 of 44 got a value. The 16 that release under three times their relaxation energy were off by a median factor of 10, and by up to 10⁵. The other 14 were off by a median factor of about 6,000, and by up to 10¹⁰ or more, nearly all too low, as were all 7 at attractive centres.", "barriers": "Missed. The cross-sections' own had a value for only 11, which missed by 0.02 eV on average, or as much as their size. Of the 16 classical barriers on the curves, 8 were under 0.1 eV, and the rest were 0.12 to 2.3 eV. So a high barrier or a small cross-section here doesn't show that the real capture is slow."}, "known_error": "A random sample, of 69 levels of 25 defects, was repeated in HSE06 in a cell about twice as large, at one k-point. In gaps over 2 eV the levels moved by 0.3% of the gap on average, the relaxation energies by 1.5% of their mean and the barriers by 5% of theirs. In narrower gaps those were 1.3%, 7% and 27%, the last mostly in a few cases. Cross-sections typically moved under twofold, but at worst by over 10⁵ (in Ge). By the later, fuller set of those repeats, about one in nine distances between the minima, and one in seven Huang–Rhys factors, moved by 10% or more. Searching 26 crossings in all coordinates changed their barriers by about 20% of their mean, and lowered 5 by over 0.1 eV. In a small cell, VASP's HSE06 repeated 172 sums of the two relaxation energies to 0.3% of their mean in the wider gaps, and to 0.5% in the narrower. In one more it ended in another electronic state, and was 55% higher. A barrier that rests on an extended curve is rough. Searching 61 defects again, with three times the random moves, found a lower state at 7 of their 183 stable charges (4%).", "definitions": "Q is the mass-weighted distance along the straight line from the higher charge's minimum (x = 0) to the lower's (x = 1). A charge's relaxation energy is its energy at the other's structure above its own minimum. Its phonon energy is from the cell's curvature along Q about that minimum, and its Huang–Rhys factor counts the phonons in its relaxation. A barrier on the curves is the least classical energy at which the two states meet, with the carrier at its band's edge. Tunnelling or a crossing off the line can make a real activation energy far lower, and a repulsive centre's field adds to it. Marcus's is (released − λ)²/4λ, for the mean relaxation energy λ, where the two are within twofold. A capture is inverted if it releases more than the final charge's relaxation energy. Light's energies are vertical ones, between the level and that band's edge. They're given where they lie in the gap and both charges keep the carrier on the defect, and don't show that it glows. A width is at half height, for a Gaussian. It takes one vibration along the line for all those in the cell, and so is narrower than they would give wherever soft and stiff ones both take part. A cross-section is for direct capture by many phonons alone, into one final structure, and is the coefficient over √(3kT/m), with the density-of-states mass. It leaves out capture through excited or hydrogen-like states, other vibrations, Auger capture and light, so a real one can be far larger. The carrier is taken to be in its band, though many oxides trap holes by themselves. A host's atom between the sites, with an empty site beside it, has sometimes just swung aside by about 1 Å, with its bonds whole. A small v is a vacancy.", "notes_with_values_in_HSE06_unless_they_name_another_method": ["Some of these results are doubtful; see the notes after them."], "band_gap_eV": {"HSE06": 5.59, "DD-r²SCAN": 6.65, "HISS": 6.62, "r²SCAN": 4.91}, "level_above_valence_band_eV": {"HSE06": 2.41, "DD-r²SCAN": 2.97, "HISS": 2.92, "r²SCAN": 1.93}, "distance_between_the_minima_u½Å": {"HSE06": 1.26, "DD-r²SCAN": 1.27, "HISS": 1.27, "r²SCAN": 1.07}, "longest_move_of_an_atom_Å": {"HSE06": 0.12, "DD-r²SCAN": 0.12, "HISS": 0.13, "r²SCAN": 0.11}, "part_of_each_relaxation_energy_from_ions_beyond_the_cell_eV": 0.2, "states": [{"charge": -1, "net_spin_μB": 1, "structure_in_HSE06": "One O lies 0.30 Å from a 4-fold site of N, with 3 Al at 1.81 to 1.82 Å. A 4-fold site of Al is empty, 2.19 Å from the O.", "relaxation_energy_eV": {"HSE06": 0.67, "DD-r²SCAN": 0.81, "HISS": 0.89, "r²SCAN": 0.49}, "phonon_energy_meV": {"HSE06": 54, "DD-r²SCAN": 57, "HISS": 59, "r²SCAN": 50}, "Huang_Rhys_factor": {"HSE06": 10.0, "DD-r²SCAN": 12.0, "HISS": 13.0, "r²SCAN": 7.5}}, {"charge": -2, "net_spin_μB": 0, "structure_in_HSE06": "One O lies 0.31 Å from a 4-fold site of N, with 3 Al at 1.81 to 1.82 Å. A 4-fold site of Al is empty, 2.20 Å from the O.", "relaxation_energy_eV": {"HSE06": 0.82, "DD-r²SCAN": 0.89, "HISS": 0.93, "r²SCAN": 0.65}, "phonon_energy_meV": {"HSE06": 59, "DD-r²SCAN": 61, "HISS": 63, "r²SCAN": 58}, "Huang_Rhys_factor": {"HSE06": 12.0, "DD-r²SCAN": 13.0, "HISS": 13.0, "r²SCAN": 9.5}}], "electron_capture": {"reaction": "O_N–v_Al(-1) + e⁻ → O_N–v_Al(-2)", "centre": "repulsive", "energy_released_eV": {"HSE06": 3.19, "DD-r²SCAN": 3.68, "HISS": 3.7, "r²SCAN": 2.97}, "Marcus's_barrier_eV": {"HSE06": 2.0, "DD-r²SCAN": 2.36, "HISS": 2.13, "r²SCAN": "over 2.5"}, "emitted_light_eV": {"HSE06": 2.37, "DD-r²SCAN": 2.79, "HISS": 2.77, "r²SCAN": 2.32}, "its_width_at_0_K_eV": {"HSE06": 0.57, "DD-r²SCAN": 0.59, "HISS": 0.61, "r²SCAN": 0.54}, "absorbed_light_that_frees_the_carrier_eV": {"HSE06": 3.86, "DD-r²SCAN": 4.48, "HISS": 4.59, "r²SCAN": 3.46}, "doubts_on_the_cross_section": "In HSE06 the capture releases over three times its relaxation energy, where one vibration gives far too little, and other routes usually take over.", "direct_multiphonon_cross_section_at_300_K_cm²": {"HSE06": "under 1e-24", "DD-r²SCAN": "under 1e-24", "HISS": "under 1e-24", "r²SCAN": "under 1e-24"}, "in_HSE06": {"coupling_eV_per_u½Å": 0.0054, "coupling_taken_at": "O_N–v_Al(-1)", "Sommerfeld_factor_at_300_K": 0.0077}}, "hole_capture": {"reaction": "O_N–v_Al(-2) + h⁺ → O_N–v_Al(-1)", "centre": "attractive", "energy_released_eV": {"HSE06": 2.41, "DD-r²SCAN": 2.97, "HISS": 2.92, "r²SCAN": 1.93}, "barrier_rests_on_an_extended_curve_in": "HSE06, DD-r²SCAN, HISS and r²SCAN", "barrier_on_the_curves_eV": {"HSE06": "1.0 to 2.0, by where the extension begins"}, "Marcus's_barrier_eV": {"HSE06": 0.92, "DD-r²SCAN": 1.33, "HISS": 1.11, "r²SCAN": 0.81}, "emitted_light_eV": {"HSE06": 1.74, "DD-r²SCAN": 2.16, "HISS": 2.03, "r²SCAN": 1.45}, "its_width_at_0_K_eV": {"DD-r²SCAN": 0.51, "HISS": 0.58, "r²SCAN": 0.42}, "absorbed_light_that_frees_the_carrier_eV": {"HSE06": 3.23, "DD-r²SCAN": 3.86, "HISS": 3.85, "r²SCAN": 2.59}, "doubts_on_the_cross_section": "An attractive centre often captures much faster through its hydrogen-like states.", "direct_multiphonon_cross_section_at_300_K_cm²": {"DD-r²SCAN": 2e-24, "HISS": 4.4e-22, "r²SCAN": 3.7e-21}, "its_range_among_the_hybrids_in_decades": 2.3, "in_HSE06": {"coupling_eV_per_u½Å": 0.015, "coupling_taken_at": "O_N–v_Al(-1)", "Sommerfeld_factor_at_300_K": 32.0}}, "agreement_between_methods": {"the_level_lies": {"in the gap's lower half": "HSE06, DD-r²SCAN, HISS and r²SCAN"}, "the_lower_barrier_on_the_curves_is": {"the hole's": "DD-r²SCAN and HISS", "the electron's": "r²SCAN"}, "the_electron's_capture_is": {"inverted": "HSE06, DD-r²SCAN, HISS and r²SCAN"}, "the_hole's_capture_is": {"inverted": "HSE06, DD-r²SCAN, HISS and r²SCAN"}, "range_of_λ_among_the_hybrids_as_percent_of_its_mean": 20}, "atoms_in_HSE06": {"orbital_that_takes_the_carrier": "By Löwdin's projections at x = 0.5 and one k-point, which can make like atoms differ, it has 66% on N2 (mostly p) and 8% on N1 (mostly p), and 2% on the half of the atoms that is furthest from the defect.", "bonds_and_near_distances_that_change_most_Å_from_-1_to_-2": ["N1–N3 3.412 → 3.514", "N3–O1 3.519 → 3.614", "Al4–N2 1.884 → 1.796", "N2–Al5 1.865 → 1.783", "N2–Al6 1.868 → 1.790", "Al7–N6 1.963 → 2.009", "N2–O1 3.560 → 3.515", "Al4–N4 1.870 → 1.910", "N5–Al5 1.880 → 1.918"], "shortest_distances_between_a_vacancy's_neighbours_Å": ["N–N 3.45 → 3.43 (3.11 in the perfect crystal)", "N–N 3.41 → 3.51 (3.07 in the perfect crystal)", "N–N 3.47 → 3.51 (3.07 in the perfect crystal)", "N–O 3.49 → 3.52 (3.11 in the perfect crystal)", "N–O 3.56 → 3.52 (3.11 in the perfect crystal)", "N–O 3.52 → 3.61 (3.07 in the perfect crystal)"], "columns": "atom | place at x = 0, in Å from the defect's middle | move to x = 1, in Å | moments at x = 0 and 1, in μB | Bader charges likewise", "nearest_atoms": ["O1 | 0.00 1.04 -0.35 | 0.01 0.01 0.00 | 0.00 0.00 | -1.75 -1.75", "Al1 | -1.55 1.68 0.35 | -0.01 -0.02 0.00 | 0.00 0.00 | 2.50 2.50", "Al2 | 1.56 1.66 0.34 | 0.00 0.00 0.00 | 0.00 0.00 | 2.50 2.50", "Al3 | 0.01 0.77 -2.15 | 0.00 -0.02 0.01 | 0.00 0.00 | 2.50 2.50", "N1 | 1.69 -2.02 -0.29 | 0.03 0.00 0.00 | 0.04 0.00 | -2.39 -2.42", "N2 | -1.76 -2.06 -0.32 | 0.05 0.04 0.04 | 0.71 0.00 | -1.77 -2.42", "N3 | -0.02 -1.03 2.50 | 0.02 0.01 0.12 | 0.03 0.00 | -2.40 -2.43", "N4 | 0.01 -1.02 -2.72 | 0.00 -0.01 0.00 | 0.01 0.00 | -2.48 -2.48", "N5 | -3.08 0.76 -0.25 | -0.01 0.00 0.00 | 0.00 0.00 | -2.48 -2.49", "Al4 | -1.54 -1.93 -2.19 | -0.01 0.00 0.12 | 0.03 0.00 | 2.48 2.48", "Al5 | -3.13 -1.01 0.39 | 0.05 -0.06 -0.04 | 0.03 0.00 | 2.48 2.48", "Al6 | -1.52 -3.77 0.38 | -0.02 0.08 -0.04 | 0.03 0.00 | 2.48 2.48", "Al7 | 0.00 -1.04 5.23 | 0.00 0.00 -0.07 | 0.00 0.00 | 2.48 2.49", "N6 | 0.00 -1.04 7.19 | 0.00 0.00 -0.02 | 0.00 0.00 | -2.48 -2.48"]}, "curves_in_HSE06": {"columns": "x | Q in u½Å | the cell's energy in eV above its own minimum, of O_N–v_Al(-1) | of O_N–v_Al(-2). Brackets mark a point that the curve leaves out, as one charge's electrons are changing their state there or before it, and a dash one that wasn't obtained.", "points": ["-2.19 | -2.76 | 2.591 | 5.738", "-1.60 | -2.01 | 1.394 | 3.910", "-1.04 | -1.31 | 0.598 | 2.480", "-0.51 | -0.64 | 0.144 | 1.389", "0.00 | 0.00 | 0.000 | 0.623", "0.25 | 0.31 | 0.034 | 0.355", "0.50 | 0.63 | 0.132 | 0.159", "0.75 | 0.94 | 0.287 | 0.040", "1.00 | 1.26 | (0.469) | 0.000", "1.47 | 1.84 | (0.786) | 0.145", "1.95 | 2.45 | – | 0.608", "2.42 | 3.05 | – | 1.409", "2.92 | 3.67 | – | 2.611"]}, "host_crystal": {"primitive_cell_Å": ["3.1071 0.0000 0.0000", "-1.5536 2.6908 0.0000", "0.0000 0.0000 4.9789"], "supercell_matrix": [[-4, 0, 0], [1, -2, 2], [2, 5, 0]], "nearest_image_Å": 12.4, "means_over_directions_in_r²SCAN": {"optical_permittivity": 4.24, "static_permittivity": 8.23, "mean_longitudinal_optical_phonon_meV": 113}, "masses_of_one_band_and_valley_in_HSE06": {"electron": {"density_of_states": 0.3, "harmonic_mean": 0.3}, "hole": {"density_of_states": 1.6, "harmonic_mean": 0.64}}}, "notes_on_the_results": {"notes_with_values_in_HSE06_unless_they_name_another_method": ["In HSE06 the range of the hole's barrier includes an extension from a point at which two orbitals seem to mix, which tends to be too high.", "In HSE06 the carrier changes its orbital on the defect between the minima. The curves keep to one orbital, so barriers beyond that change are less sure."]}, "run_times": ["HSE06 relaxation and search for lower electronic states in our DFT code, 3 runs (159 atoms): 16 to 18 s each on one H100.", "HSE06 in our DFT code: both charges' relaxations, the points of both curves, and the searches for lower electronic states (159 atoms): 111 s on one H100.", "HSE06 relaxation of the perfect supercell, and band edges in the primitive cell, in our DFT code (160 atoms): 10 s on one H200.", "HSE06 electron–phonon couplings with the band edges in our DFT code (159 atoms): 104 s on one H100.", "DD-r²SCAN in our DFT code: both charges' relaxations, the points of both curves, and the searches for lower electronic states (159 atoms): 148 s on one H100.", "DD-r²SCAN relaxation of the perfect supercell, and band edges in the primitive cell, in our DFT code (160 atoms): 15 s on one H200.", "HISS in our DFT code: both charges' relaxations, the points of both curves, and the searches for lower electronic states (159 atoms): 152 s on one H100.", "HISS relaxation of the perfect supercell, and band edges in the primitive cell, in our DFT code (160 atoms): 26 s on one H200.", "r²SCAN in our DFT code: both charges' relaxations, the points of both curves, and the searches for lower electronic states (159 atoms): 521 s on 32 vCPUs (Intel Xeon 6975P-C).", "r²SCAN relaxation of the perfect supercell, and band edges in the primitive cell, in our DFT code (160 atoms): 20 s on one H200."]}